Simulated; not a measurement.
{"formula": "Ag3TcBr2Cl6", "space_group": "C2/m", "property": "magnetic ordering temperature, exchange couplings and magnons", "method": {"name": "r²SCAN linear response, with a classical Monte Carlo", "program": "The DFT code and UppASD 6.0.2"}, "notes": ["These values belong to the calculated collinear order, which may well not be the real one, and another order would have others.", "The spins are turned slightly, with all the electrons free to relax, and the energy is mapped on E = −Σ J e·e over pairs of unit vectors, so a positive J favours parallel spins.", "The Curie–Weiss temperature is much rougher than an ordering temperature, and can have the wrong sign where couplings compete.", "A coupling's neighbours are the number of such pairs that an atom of its first site has, on average.", "An element's sites are numbered as they come in the structure.", "The remaining notes are on the crystal's structure and ground state.", "Without a U, r²SCAN+rVV10 can turn an insulating oxide or halide with moments into a metal.", "r²SCAN+rVV10 can give a metal moments that are too large, or that the real one lacks, and can choose the wrong order."], "caution": "Some of these results are doubtful; see the notes after them.", "structure": {"cell": {"a": 13.814, "b": 7.263, "c": 5.738, "beta": 92.5}, "sites": [["Ag", "2a", 0, 0, 0], ["Ag", "4f", 0.25, 0.25, 0.5], ["Tc", "2d", 0, 0.5, 0.5], ["Br", "4i", 0.1795, 0, 0.21], ["Cl", "4i", 0.3683, 0, 0.7447], ["Cl", "8j", 0.0775, 0.2682, 0.7284]], "relaxed_in": "r²SCAN+rVV10", "starting_structure": "a calculated one from the Alexandria database"}, "values": {"curie_temperature_K": 130, "mean_field_temperature_K": 185, "curie_weiss_temperature_K": 185, "model_keeps_the_order": true, "magnon_bandwidth_meV": 75, "mean_spins_with_what_they_induce_μB": {"Tc": 2.01}, "chief_couplings": [{"pair": "Tc–Tc", "distance_Å": 5.74, "neighbours": 2, "J_meV": -1.3}, {"pair": "Tc–Tc", "distance_Å": 7.26, "neighbours": 2, "J_meV": 4.7}, {"pair": "Tc–Tc", "distance_Å": 7.8, "neighbours": 4, "J_meV": 8.4}, {"pair": "Tc–Tc", "distance_Å": 9.26, "neighbours": 4, "J_meV": 0.22}, {"pair": "Tc–Tc", "distance_Å": 9.51, "neighbours": 4, "J_meV": 0.7}]}, "ground_state": {"method": "r²SCAN+rVV10", "program": "dft", "energy_above_hull_meV_per_atom": 12, "magnetic_order": "ferromagnetic", "kind_of_order_is_decided_in_this_method": false}, "notes_on_the_results": {"notes": ["An oxide or a halide without a gap is often a false metal, whose couplings can be far from the real crystal's.", "In this calculation it is a metal. The moments on Ag2 (0.10 μB) and Br (0.11 μB) count as induced, and not as spins. Induced moments are by Hirshfeld's partitioning.", "All of one atom's couplings add up to: Tc +47.9 meV. The model fades them out between 12 and 24 Å, and each sum is of the faded ones, though the chief couplings are given whole.", "In the model this order is stable against every small turn, so no spiral, canting or other order lies lower.", "The magnons are from linear spin-wave theory without anisotropy, and the stiffness D of ħω = Dq² is 367 meV Å², the geometric mean of three principal values that run from 76 to 1100. That is an exchange stiffness A of 1.0 pJ/m. But the long waves depend too much on distant couplings for that to be given as a value. The higher magnons would be broadened by the electrons' spin flips.", "The response is on a k-mesh of 384 points, with a smearing of 0.1 eV.", "A metal's distant couplings converge slowly. In our test on 142 metals of up to 16 atoms, by the force theorem, a k-mesh 1.5 times as fine, with the couplings faded out by 36 Å, changed the mean-field temperature by a median 1%. It changed those stiffnesses and magnon speeds that we would give as values by a median 3%, and one in ten by over 14%, and it reversed the order's stability against small turns in 9 of the metals.", "The remaining notes are on the crystal's structure and ground state.", "The magnetic order is undecided, since the lowest states are too close to rank with confidence.", "The ground state's Fermi level lies about 0.5 eV below a gap of about 0.4 eV, with 1 hole between them for every 12 atoms."]}, "run_times": {"this_property": ["r²SCAN single point (12 atoms, 48 k-points, spin-polarised, light settings): 18 s on 4 vCPUs (Intel Xeon).", "r²SCAN single point with exchange couplings (12 atoms, 384 k-points, spin-polarised): 8.5 min on 8 vCPUs (Intel Xeon).", "UppASD, classical Heisenberg Monte Carlo temperature scan with the model's ground state and spin waves (1 spin and 104 couplings per cell, supercells of some thousands of spins): 2.7 min on 2 vCPUs (AMD EPYC).", "Together these used 74 vCPU-minutes."]}}